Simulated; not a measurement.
{"formula": "Sr2PtIrO6", "space_group": "C2/m", "property": "dielectric response", "method": {"name": "r²SCAN finite displacements for the vibrations and the Born charges, by forces and Berry phases, and HSE06 perturbation theory for the electronic permittivity, at 0 K, in its magnetic order", "program": "dft", "known_error": "In our tests of this method on magnetic insulators in which HSE06 gave a value, most of them with a U, the electronic permittivity was typically 5% from the measured one (12 crystals, whose mean errors reached 10%), and the static one typically 7% (15, many measured at room temperature, whose mean errors reached 21%), but no tested crystal had a moment on a 4d or 5d metal."}, "notes": ["Perturbation theory here doesn't take r²SCAN with spin, so the electronic permittivity is HSE06's, on the same structure.", "The indices and the reflectance, at normal incidence, hold well below the gap and above the vibrations, and the polarisability is by Clausius and Mossotti's relation. A single permittivity is a mean over directions, and the single index and the reflectance follow from the mean electronic permittivity. The principal indices are listed lowest first, and the birefringence is their spread.", "Tensors have x along a and y in the plane of a and b, and a Born tensor is that of the atom at its site's listed position, with a row for each direction of the field. An element's sites are numbered in the structure's order.", "The listed frequencies are harmonic, at Γ and transverse, with each degenerate set given once. Stability away from Γ wasn't calculated.", "The remaining notes are on the crystal's structure and ground state.", "The ground state's two gaps alone don't show whether spin–orbit coupling has inverted the bands.", "With spin–orbit coupling a gap in r²SCAN is usually too narrow, unless the bands are inverted, so it needn't be nearer the real one than the gap without.", "The magnetic orders were compared without spin–orbit coupling, which is strong on Ir, and can change which is lowest.", "r²SCAN can choose the wrong magnetic order, or give one to a crystal that really has none."], "caution": "Some of these results are doubtful; see the notes after them.", "values": {"static_permittivity": 19.9, "electronic_permittivity": 9.71, "ionic_permittivity": 10.2, "refractive_index": 3.12, "principal_refractive_indices": [2.35, 3.396, 3.476], "birefringence": 1.126, "reflectance_below_the_gap": 0.264, "electronic_polarisability_Å3_per_formula_unit": 24.1, "static_permittivity_tensor": [[16.1, 0, -4.6], [0, 25.1, 0], [-4.6, 0, 18.5]], "electronic_permittivity_tensor": [[6.23, 0, -2.04], [0, 11.5, 0], [-2.04, 0, 11.4]], "born_charges_e": [{"site": "Sr", "mean": 2.7, "tensor": [[3.3, 0, 0.44], [0, 2.36, 0], [0.33, 0, 2.43]]}, {"site": "Pt", "mean": -0.1, "tensor": [[-0.6, 0, 1.43], [0, 0.04, 0], [0.02, 0, 0.26]]}, {"site": "Ir", "mean": 8.45, "tensor": [[7.19, 0, -0.92], [0, 11.09, 0], [-5.4, 0, 7.07]]}, {"site": "O1", "mean": -2.38, "tensor": [[-2.56, 0, -0.91], [0, -1.83, 0], [-1.21, 0, -2.73]]}, {"site": "O2", "mean": -2.25, "tensor": [[-2.02, 0.59, 0.11], [1.66, -3.05, -0.9], [1.79, -1.47, -1.68]]}], "infrared_active_frequencies_cm-1": [105, 133, 142, 176, 186, 204, 268, 298, 339, 376, 449, 464, 614, 631, 659], "permittivity_that_each_adds": [1.21, 0.48, 0.67, 1.23, 0.01, 0.02, 1.69, 1.11, 0.54, 0.43, 0.39, 0.81, 0.68, 0.68, 0.21], "other_optical_frequencies_cm-1": [131, 143, 166, 176, 227, 245, 351, 374, 429, 661, 683, 713], "highest_polar_longitudinal_frequency_cm-1": 719}, "structure": {"cell": {"a": 10.709, "b": 5.384, "c": 4.956, "beta": 108.01}, "sites": [["Sr", "4i", 0.2282, 0, 0.713], ["Pt", "2a", 0, 0, 0], ["Ir", "2d", 0, 0.5, 0.5], ["O", "4i", 0.3302, 0, 0.2305], ["O", "8j", 0.0747, 0.2473, 0.3046]], "relaxed_in": "r²SCAN", "starting_structure": "a calculated one from the Alexandria database"}, "ground_state": {"method": "r²SCAN", "program": "dft", "energy_above_hull_meV_per_atom": 35, "magnetic_order": "antiferromagnetic"}, "notes_on_the_results": {"notes": ["Of the 10.2 that the ions add to the mean permittivity, 1.69 comes from the vibration at 268 cm⁻¹ (kinetic energy 66% O and 30% Ir), 1.23 from that at 176 cm⁻¹ (46% Sr, 35% Ir and 16% O) and 1.21 from that at 105 cm⁻¹ (72% Sr and 15% Pt). The polar vibrations' mean frequency, weighted by what each adds and taken over inverse squares, is 196 cm⁻¹.", "The lowest optical vibration's kinetic energy is 72% Sr and 15% Pt, and the highest one's 100% O.", "Spin–orbit coupling may invert the bands, and these values, which leave it out, could then be far off.", "Where the gap without exact exchange is narrow or closed, as it is here, HSE06's electronic permittivity can be far off.", "Whether it has a gap depends on its magnetic state, since it is a metal in at least one other that was tried.", "The structure's symmetry forbids piezoelectricity.", "A comparison in PBEsol, with a U of 2.5 eV on Ir, on the crystal relaxed again, gave no result. In PBEsol+U the gap is only 0.08 eV, under our limit of 0.1 eV, below which the response to a field may not be converged. That relaxation, and any run in PBEsol with phonons or Berry phases, count in this record's times, but not in its values.", "The remaining notes are on the crystal's structure and ground state.", "Without a U, the gap in r²SCAN of a compound with moments on an open d shell can be several times too narrow."]}, "run_times": {"this_property": ["r²SCAN finite-difference Γ-point phonons with their ground state (20 atoms, 160 k-points, spin-polarised): 17 min on 16 vCPUs (Intel Xeon).", "r²SCAN single point with Berry-phase polarisation, 19 runs (20 atoms, 7×7×7 k-mesh, spin-polarised): 38 s to 2.6 min each on 16 vCPUs, summing to 32 min.", "HSE06 single point (20 atoms, 30 k-points, spin-polarised): 97 s on 16 vCPUs (Intel Xeon).", "HSE06 DFPT permittivity and Born charges with their ground state (20 atoms, 30 k-points, further k-points of its own for the field's response, spin-polarised): 20 min on 32 vCPUs (Intel Xeon).", "PBEsol+U single point, 12 runs (20 atoms, spin-polarised): from 10 s (24 k-points, light settings) to 26 s (45 k-points) on 4 vCPUs (Intel Xeon), summing to 3.5 min.", "PBEsol+U single point, 2 runs (20 atoms, spin-polarised): 18 s (192 k-points) and 35 s (324 k-points) on 16 vCPUs (Intel Xeon).", "PBEsol+U search for the lowest filling of the orbitals, 2 runs (20 atoms, 12 k-points, spin-polarised, light settings): 13 s each on 4 vCPUs (Intel Xeon).", "PBEsol+U relaxation (20 atoms, 72 k-points, spin-polarised, 6 steps): 14 s on 16 vCPUs (Intel Xeon).", "PBEsol+U single point with band energies, 2 runs (20 atoms, 324 k-points, spin-polarised): 25 s (bands at 29 k-points) and 38 s (bands at 155 k-points) on 16 vCPUs (Intel Xeon).", "Together these used 25 vCPU-hours."]}}